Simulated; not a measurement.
{"formula": "Cu2Al2TeS3", "space_group": "C2", "property": "point defect", "of": {"defect": "N on S's site", "site": ["S", "2b", 0, 0.7727, 0.5]}, "method": {"name": "DD-RSH-CAM supercell at one k-point, with the atoms held where r²SCAN left them after a search in PBEsol, and corrected for its size", "program": "VASP 6.6.1, with our DFT code for the band gap and the permittivities, our DFT code for the step to the valence-band top, and pydefect 0.10.1 for the correction", "known_error": "Four deep acceptors' levels were 0.4 to 1.2 eV deeper than measured. Any check of this hybrid's levels against measurement, here or in the notes, used r²SCAN's step from the supercell's highest filled level to the valence-band top. None was repeated with the hybrid's own step, which is used here. That step is calculated in our DFT code, and is taken to be the same in VASP."}, "notes": ["Charges from +1 to −1 were calculated, in a supercell of 48 atoms whose images lie 10.2 Å apart. There, at one mean-value k-point, away from Γ, VASP relaxed nine defect structures with PBEsol, and then, with r²SCAN, the best at each charge that the defect held. A relaxation stops, often at its first step in the second functional, once it is predicted to gain under 4 meV more in the first or 8 meV in the second, and that gain is counted. One that runs out of steps may have up to 50 meV left. The size correction (after Kumagai and Oba) uses a static permittivity of 8.5 to 9.1 by axis. Of two sites it is on the one that is lowest at a charge of −1, by 0.18 eV in PBEsol. Its other charges were started only there, and on another site its levels may differ.", "Only the nearest neighbours are listed, so longer bonds may be left out.", "The remaining notes are on the crystal's structure and ground state.", "r²SCAN puts Cu's and Ag's filled d levels too high, so such a compound's gap is typically 0.6 to 1.1 eV too narrow, and can close."], "caution": "Some of these results are doubtful; see the notes after them.", "values": {"host_band_gap_eV": 2.93, "stable_charges": [0, -1], "transition_levels": [{"charges": "0/-1", "above_valence_band_eV": 1.04, "below_conduction_band_eV": 1.89}]}, "structure": {"cell": {"a": 12.073, "b": 5.477, "c": 5.485, "beta": 116.09}, "sites": [["Cu", "4c", 0.1373, 0, 0.8612], ["Al", "4c", 0.1321, 0.5441, 0.4006], ["Te", "2a", 0, 0.2658, 0], ["S", "2b", 0, 0.7727, 0.5], ["S", "4c", 0.25, 0.2785, 0.7402]], "relaxed_in": "r²SCAN", "starting_structure": "a calculated one from the Open Quantum Materials Database"}, "ground_state": {"method": "r²SCAN", "program": "our DFT code", "energy_above_hull_meV_per_atom": 46, "magnetic_order": "none"}, "notes_on_the_results": {"notes": ["VASP then ran DD-RSH-CAM on two of the defect's structures and on the perfect cell, with the atoms held. Those are the states that were stable in r²SCAN or might become so, and the hybrid hasn't tested any other charge. The valence-band top is the perfect cell's highest level, moved by DD-RSH-CAM's own step from its k-point to the true top, and the gap of 2.9 eV is DD-RSH-CAM's by our DFT code. These values leave out spin–orbit coupling, which hardly changes the ground state's gap. The step from the perfect cell's highest filled level to the valence-band top is 0.08 eV, by two DD-RSH-CAM runs in our DFT code on r²SCAN's structures: the perfect supercell at its one k-point, and the crystal's own cell on a k-mesh. Having only one k-point shifts that level, usually downwards through the exact exchange, and counting the step from it cancels that error. DD-RSH-CAM's share of exact exchange falls from 100% at short range to 15% at long range, which is the inverse of the crystal's electronic permittivity, and is half way between at 0.4 Å. In our tests DD-RSH-CAM gives Cu₂O its measured gap, but makes those of CuCl, CuBr and CuI 0.5 to 0.8 eV too wide.", "As the Fermi level rises through the gap, the defect's charge goes from 0 to −1. (0/−1) lies 1.04 eV above the valence-band top and 1.89 eV below the conduction-band bottom. No positive state was found to be stable in the gap.", "Counting from the valence-band top, the study from r²SCAN's energies, in HSE06's gap of 2.4 eV, has (0/−1) shallow, about 0.11 eV from the valence-band top by a hydrogen-like model.", "At a charge of −1, it has 2 Al at 1.82 Å and 2 Cu at 2.01 Å, where S had 2 Al at 2.27 Å and 2 Cu at 2.31 Å. At a charge of 0, with one unpaired electron and 92% of the atoms' spin on one Cu, it has 2 Al at 1.83 Å and 2 Cu at 1.99 Å, where S had 2 Al at 2.27 Å and 2 Cu at 2.31 Å.", "At a charge of 0, DD-RSH-CAM leaves a force of 1.0 eV/Å, net of any in the perfect cell, on an atom, so that state might gain up to some tenths of an eV by relaxing."]}, "run_times": {"this_property": ["Our DFT code, r²SCAN DFPT permittivity and Born charges with their ground state (8 atoms, 96 k-points, further k-points of its own for the field's response): 50 s on 16 vCPUs (AMD EPYC).", "Our DFT code, RPA@r²SCAN dielectric matrix at one q-point with its ground state (8 atoms, 4 k-points, 679 empty bands, 150 eV screening cutoff): 13 s on 16 vCPUs (AMD EPYC).", "Our DFT code, DD-RSH-CAM single point (8 atoms, 60 k-points): 76 s on 16 vCPUs (AMD EPYC).", "Our DFT code, DD-RSH-CAM's screened stand-in single point with band energies (8 atoms, 60 k-points, bands at 4 k-points): 2.2 min on 16 vCPUs (AMD EPYC).", "Our DFT code, r²SCAN single point (8 atoms, 60 k-points): 9 s on 4 vCPUs (AMD EPYC).", "Our DFT code, HSE06 single point with band energies (8 atoms, 60 k-points, bands at 4 k-points): 75 s on 16 vCPUs (AMD EPYC).", "Our DFT code, r²SCAN single point with band energies (8 atoms, 128 k-points, bands at 4 k-points): 7 s on 4 vCPUs (AMD EPYC).", "Our DFT code, r²SCAN DFPT Γ-point phonons, permittivity and Born charges with their ground state (8 atoms, 96 k-points, further k-points of its own for the field's response): 49 s on 16 vCPUs (AMD EPYC).", "pydefect, finite-size charge corrections, 9 runs: 2 to 3 s each on 4 vCPUs, summing to 20 s.", "Our DFT code, DD-RSH-CAM single point of the perfect supercell for the step to the valence-band top (48 atoms, 1 k-point): 39 s on 16 vCPUs (Intel Xeon).", "Our DFT code, DD-RSH-CAM single point with band edges for the step to the valence-band top (8 atoms, 125 k-points): 18 s on 16 vCPUs (Intel Xeon).", "Its runs, timed or not, include those on the perfect crystal, and the semilocal search for the defect's structures."]}}